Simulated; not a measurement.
{"formula": "Mg2MnSc2S6", "space_group": "C2/m", "property": "effective masses", "method": {"name": "r²SCAN without spin–orbit coupling or phonons, as the bare bands' conductivity masses, averaged over each edge's carriers at 300 K", "program": "The DFT code and BoltzTraP2 26.3.1", "known_error": "We have no test on magnets or on bands as narrow as its holes', whose masses depend strongly on the functional, and whose real carriers often hop as small polarons."}, "notes": ["A carrier's mass is the harmonic mean over directions.", "The distance to the next band is the least at one k-point, among the states within 0.1 eV of the edge.", "The masses are averaged over magnetic domains.", "The moments are held in their order, which a real crystal may have lost at 300 K. Another order, even of nearly the same energy, can halve or double a heavy mass.", "The remaining notes are on the crystal's structure and ground state.", "r²SCAN can choose the wrong magnetic order, or give one to a crystal that really has none."], "caution": "Some of these results are doubtful; see the notes after them.", "structure": {"cell": {"a": 6.343, "b": 11.169, "c": 6.373, "beta": 108.97}, "sites": [["Mg", "4g", 0, 0.1665, 0], ["Mn", "2c", 0, 0, 0.5], ["Sc", "4h", 0, 0.3358, 0.5], ["S", "4i", 0.2423, 0, 0.2586], ["S", "8j", 0.2454, 0.1741, 0.7448]], "relaxed_in": "r²SCAN", "starting_structure": "a calculated one from the Alexandria database"}, "values": {"electron_mass_mₑ": 0.76, "electron_masses_by_direction_mₑ": {"at 2° from [101]": 0.54, "along b": 0.62, "at 2° from [10−1]": 2.0}, "electron_density_of_states_mass_mₑ": 0.93, "effective_density_of_conduction_states_at_300_K_per_cm3": 2.3e+19, "distance_to_the_next_conduction_band_of_its_spin_eV": 0.32, "hole_mass_mₑ": 3.7, "hole_masses_by_direction_mₑ": {"at 11° from the normal to the bc plane": 5.2, "across that direction": 3.2}, "hole_density_of_states_mass_mₑ": 4.0, "effective_density_of_valence_states_at_300_K_per_cm3": 2e+20, "distance_to_the_next_valence_band_of_its_spin_eV": 0.49}, "ground_state": {"method": "r²SCAN", "program": "dft", "energy_above_hull_meV_per_atom": 30, "magnetic_order": "antiferromagnetic"}, "notes_on_the_results": {"notes": ["The gap of these bands, 1.34 eV, is well under HSE06's, 2.30, so their edges may be other states than the real ones, or have other shapes.", "The magnetic cell is twice as large as the crystal's primitive cell. That folds the bands, so the next band can be the same one, brought from another wavevector.", "The remaining notes are on the crystal's structure and ground state.", "Without a U, the gap in r²SCAN of a compound with moments on an open d shell can be several times too narrow."]}, "run_times": {"this_property": ["r²SCAN single point with band energies, 5 runs (22 atoms, 108 k-points, spin-polarised): from 35 s (bands at 71 k-points) to 2.5 min (bands at 320 k-points) on 16 vCPUs (AMD EPYC), summing to 6.7 min.", "BoltzTraP2, band interpolation and Boltzmann transport (22 atoms, 10 bands, 582 irreducible k-points): 7 s on 4 vCPUs (Intel Xeon).", "Together these used 1.8 vCPU-hours."]}}